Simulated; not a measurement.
{"formula": "Fe2Ni9Ag", "space_group": "P4/mmm", "property": "magnetocrystalline anisotropy and orbital moments", "method": {"name": "r²SCAN with spin–orbit coupling, in the projected form, by second variation, summed by tetrahedra", "program": "dft", "known_error": "On 20 ferromagnetic metals in our tests, given their measured structures and orders, it had the measured easy direction for 16 and the anisotropy constant within a factor of two for 10, but another order can reverse its sign. r²SCAN has no unique form for spins that can tilt. On 60 random magnets with small cells, in the DFT code but with smearing, older PAW data and coarser k-meshes, the spin–orbit part in its multicollinear form, which we trust less, differed from the projected form's by a median of 21%, and had the other sign for 6. In the projected form, second variation came within 10% of self-consistent runs for 56 of the 58 of those that had both."}, "notes": ["The anisotropy is for 0 K, and includes the dipolar energy. We haven't tested the orbital moments against measurements.", "An element's sites are numbered as they come in the structure.", "The remaining notes are on the crystal's structure and ground state.", "r²SCAN puts the magnetic metals Cr, Fe and Co too low in energy beside many of their compounds, so one that has been made can seem unstable, most of all where that element is among its competing phases.", "r²SCAN can give a metal moments that are too large, or that the real one lacks, and can choose the wrong order."], "values": {"anisotropy_constant_MJ_per_m3": -0.16, "anisotropy_energy_meV_per_magnetic_atom": -0.012, "easy_plane_at_right_angles_to": "c", "direction_is_clear_of_the_k_point_error": true, "field_that_turns_it_out_of_the_plane_T": 0.37, "spin_magnetisation_T": 1.06, "orbital_moments_μB": {"spins along c": {"Fe": 0.053, "Ni1": 0.063, "Ni2": 0.046, "Ni3": 0.042, "Ni4": 0.045}, "spins along a": {"Fe": 0.051, "Ni1": 0.056, "Ni2": 0.044, "Ni3": 0.041, "Ni4": 0.047}}}, "structure": {"cell": {"a": 3.56, "c": 10.67}, "sites": [["Fe", "2g", 0, 0, 0.3358], ["Ni", "1c", 0.5, 0.5, 0], ["Ni", "2e", 0, 0.5, 0.5], ["Ni", "2h", 0.5, 0.5, 0.3389], ["Ni", "4i", 0, 0.5, 0.1789], ["Ag", "1a", 0, 0, 0]], "relaxed_in": "r²SCAN", "starting_structure": "a guess, made by putting other elements into a known structure and scaling its cell"}, "ground_state": {"method": "r²SCAN", "program": "dft", "energy_above_hull_meV_per_atom": 88, "magnetic_order": "ferromagnetic"}, "notes_on_the_results": {"notes": ["Spin–orbit coupling is added to the collinear state by second variation. In r²SCAN the spin moments within atomic spheres are Fe 3.15, Ni1 0.71, Ni2 0.82, Ni3 0.80, Ni4 0.75 μB. The magnetic atoms are taken to be those of Fe, Ni1, Ni2, Ni3 and Ni4.", "The spins lie in the plane at right angles to c. Along c they cost 0.0119 meV per magnetic atom more, so K = −0.155 MJ/m³, to within about 0.050 from the k-points and how they are summed.", "In meV per magnetic atom, the energy along a less that along c is made of −0.0135 from spin–orbit coupling in second variation with smearing, +0.0076 from removing the smearing and −0.0060 from the dipolar fields between the atoms (without a sample's shape). Half the change in each element's spin–orbit energy is Fe +0.0009, Ni −0.0136, Ag −0.0007. That splits what two elements cause together equally between them, and would add up to the first part if second order were exact. The shares leave out what removing the smearing adds, so they are at best a rough guide to which element causes the anisotropy.", "Orbital moments are means over a site's atoms, projected on orthogonalised (Löwdin) atomic orbitals, in second variation, and positive where parallel to the atom's spin.", "As a magnet it has no easy axis, and so no magnetic hardness.", "The dipolar part is summed over the spin density of the run without spin–orbit coupling. It leaves out each atom's field on itself, taking an atom to be all the points that lie nearest to it.", "In its projected form, r²SCAN sees the spin density only along the direction that is being tested, so a tilt of the spins away from that direction has no exchange field.", "The finest k-mesh has 2,304 points. The directions' energies are summed on it by tetrahedra, which have no smearing but converge more slowly with the k-mesh. The density, the spin and orbital moments and the elements' shares have a Gaussian smearing of 0.1 eV. The PAW data and the cutoff, of 561 eV, are the defaults of the DFT code."]}, "run_times": {"this_property": ["r²SCAN single point (12 atoms, 288 k-points, spin-polarised): 20 s on 4 vCPUs (Intel Xeon).", "NumPy and SciPy, dipolar sum over the spin density: 4 s on 4 vCPUs (Intel Xeon).", "r²SCAN single point with force-theorem magnetic anisotropy, continued from the converged state (12 atoms, 288 k-points, 2,304-point k-mesh for the non-self-consistent bands, spin-polarised): 3.7 min on 4 vCPUs (Intel Xeon).", "Together these used 16 vCPU-minutes."]}}